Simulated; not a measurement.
{"formula": "SrLaBi", "space_group": "P4/nmm", "property": "plasma frequency and Fermi velocity", "method": {"name": "r²SCAN+rVV10", "program": "The DFT code and BoltzTraP2 26.3.1", "known_error": "In our tests on 28 metals, its plasma frequencies missed the measured ones by 13% in the median and were mostly too high, most of all in the magnets Fe and FeSn, at 1.7 and 2.6 times the measured."}, "notes": ["BoltzTraP2 interpolated the bands from 243 irreducible k-points. The sums over the Fermi surface are at 300 K, without spin–orbit coupling. The plasma frequency is Drude's, unscreened. All electrons are taken to have one mean free path λ, which isn't calculated. Correlations that make electrons heavier are left out.", "These are the figures of the magnetic order that is given, and can change much with that order."], "caution": "The crystal's structure or ground state is in some doubt; see the notes after the results.", "values": {"plasma_frequency_eV": 2.31, "rms_fermi_velocity_1e5_m_per_s": 3.7, "resistivity_times_mean_free_path_1e-16_ohm_m2": 36.4, "lowest_plasma_frequency_eV": 0.73, "highest_plasma_frequency_eV": 2.78, "resistivity_times_mean_free_path_along_best_axis_1e-16_ohm_m2": 25.6, "resistivity_times_mean_free_path_along_worst_axis_1e-16_ohm_m2": 236, "spin_polarisation_of_current_percent": -79}, "structure": {"origin_choice": 2, "cell": {"a": 4.825, "c": 9.298}, "sites": [["Sr", "2c", 0.25, 0.25, 0.3539], ["La", "2a", 0.75, 0.25, 0], ["Bi", "2c", 0.25, 0.25, 0.7266]], "relaxed_in": "r²SCAN+rVV10", "starting_structure": "a calculated one from the Alexandria database"}, "ground_state": {"method": "r²SCAN+rVV10", "program": "dft", "energy_above_hull_meV_per_atom": 35, "magnetic_order": "ferromagnetic", "kind_of_order_is_decided_in_this_method": false}, "notes_on_the_results": {"notes": ["The plasma frequency is 2.78 eV in the ab plane and 0.73 along c, with a root mean square of 2.31.", "The resistivity times λ is 25.6 × 10⁻¹⁶ Ω m² in the ab plane and 236 along c, with a harmonic mean of 36.4.", "The mean plasma frequency is 0.75 eV for the majority spin and 2.19 eV for the minority spin, which add in squares. In these sums the two spins have 0.06 and 0.48 states per eV and atom, with root-mean-square velocities of 3.61 and 3.71 × 10⁵ m/s. With one relaxation time, the current's spin polarisation is 79%, in favour of the minority spin.", "The remaining notes are on the crystal's structure and ground state.", "The magnetic order is undecided, since a rougher run with opposed spins, which are slight within the atomic spheres, ended near or below parallel spins and wasn't followed up. DFT often gives a metal weak moments that the real one lacks, so this one's may not be real."]}, "run_times": {"this_property": ["r²SCAN+rVV10 single point with band energies, 5 runs (6 atoms, 400 k-points, spin-polarised): from 15 s (bands at 105 k-points) to 45 s (bands at 320 k-points) on 16 vCPUs (Intel Xeon), summing to 2.3 min.", "BoltzTraP2, band interpolation and Boltzmann transport, 3 runs (6 atoms, 8 bands): from 3 s (50 irreducible k-points) to 4 s (105 irreducible k-points) on 4 vCPUs (AMD EPYC), summing to 10 s.", "Together these used 38 vCPU-minutes."]}}